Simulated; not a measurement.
{"formula": "ThB2C", "space_group": "R-3m", "property": "relaxed structure and formation energy", "method": {"name": "r²SCAN", "program": "our DFT code", "known_error": "On alloys and other crystals with few anions or none in our tests, it missed measured formation enthalpies by 0.05 eV per atom and volumes by 1.5% on average. Its competing phases and elements may have used any of our builds. Put on one zero, their energies agreed within 0.13 meV per atom in nine of ten, but about one magnetic run in fifty ended in another state."}, "notes": ["A learned potential took the relaxation's first steps, and DFT finished it. No distortion of lower symmetry was looked for, except any that an order of spins or orbitals brings, so the crystal may be unstable against one.", "The values with spin–orbit coupling rest on a further run, with no atom moved. All the others leave it out. In our tests on ThN and ThTe, the coupling raised the formation energy by 0.01 eV per atom in our DFT code, but by 0.06 and 0.03 in VASP.", "The hull is built from a list of measured and predicted phases of these elements, in the same method. Most of those were relaxed by a learned potential and then loosely by DFT, which in a few left the potential's cell as it was.", "In our tests the cohesive energies of Th to Cm missed by up to 1 eV per atom.", "The states at the Fermi level are averaged over about 0.1 eV.", "A label such as Th1 counts that element's sites, in the structure's order.", "The formation energy is relative to fcc Th, α-rhombohedral B and graphite.", "Our list of phases has no other structure of this formula, so none was compared.", "Thorium has no stable isotope, so this crystal is radioactive."], "structure": {"cell": {"a": 6.7, "c": 11.484}, "sites": [["Th", "3a", 0, 0, 0], ["Th", "6c", 0, 0, 0.3157], ["B", "18g", 0.2767, 0, 0.5], ["C", "9d", 0.5, 0, 0.5]], "relaxed_in": "r²SCAN", "before_relaxation": {"source": "a calculated one from the Materials Project", "space_group": "R-3m", "cell": {"a": 6.701, "c": 11.485}, "sites": [["Th", "3a", 0, 0, 0], ["Th", "6c", 0, 0, 0.3155], ["B", "18g", 0.2764, 0, 0.5], ["C", "9d", 0.5, 0, 0.5]]}}, "values": {"formation_energy_eV_per_atom": -0.591, "energy_above_hull_meV_per_atom": 0, "cohesive_energy_eV_per_atom": 7.08, "band_gap_eV": 0.0, "states_at_fermi_level_per_eV_per_atom": 0.17, "unenhanced_sommerfeld_coefficient_mJ_per_K2_per_mol_of_atoms": 0.4, "density_g_per_cm3": 8.89, "volume_Å3_per_atom": 12.4, "magnetic_order": "none", "formation_energy_with_spin_orbit_eV_per_atom": -0.587, "band_gap_with_spin_orbit_eV": 0.0, "states_at_fermi_level_with_spin_orbit_per_eV_per_atom": 0.17, "dimensions_of_bonding": 3, "is_polar": false, "nearest_neighbours_Å": {"B–C": 1.5, "Th–C": 2.58}, "neighbours": {"Th1": "6 C at 2.72 Å, 12 B at 3.11 Å and 8 Th (2 at 3.63 and 6 at 3.87 Å)", "Th2": "3 C at 2.58 Å, 12 B (6 at 2.81 and 6 at 2.98 Å) and 7 Th (1 at 3.63, 3 at 3.87 and 3 at 3.89 Å)", "B": "1 C at 1.50 Å, 2 B at 1.85 Å and 6 Th (2 at 2.81, 2 at 2.98 and 2 at 3.11 Å)", "C": "2 B at 1.50 Å (180° apart) and 4 Th (2 at 2.58 and 2 at 2.72 Å)"}, "lowest_mixture_of_other_formulas": [{"formula": "Th2B2C3", "space_group": "Pnnm", "share_of_atoms": 0.583, "formation_energy_eV_per_atom": -0.537, "structure_is_from": "OQMD"}, {"formula": "ThB4", "space_group": "P4/mbm", "share_of_atoms": 0.417, "formation_energy_eV_per_atom": -0.652, "structure_is_from": "the Materials Project"}], "energy_above_that_mixture_meV_per_atom": -6}, "notes_on_the_results": {"notes": ["Through its 6 C, Th1 shares faces with 2 Th, and corners with 12 Th (Th–C–Th 94 to 180°). Through its 3 C, Th2 shares a face with 1 Th, and corners with 6 Th (Th–C–Th 94 to 180°). That count leaves out B.", "The relaxed crystal is itself among the listed phases, one from the Materials Project, and the Materials Project or the COD lists a sample in its space group.", "No moments survive from a start with parallel spins.", "Its electrons could fill whole bands, but these overlap the next by at least 0.77 eV."]}, "run_times": {"relaxation_and_ground_state": ["Our DFT code, r²SCAN single point, 4 runs (12 atoms): from 4 s (72 k-points, spin-polarised) to 14 s (9×9×9 k-mesh) on 4 vCPUs, summing to 33 s.", "Our DFT code, r²SCAN relaxation (12 atoms, 7×7×7 k-mesh, 6 steps): 10 s on 16 vCPUs (Intel Xeon).", "Our DFT code, r²SCAN single point with band energies, 4 runs (12 atoms, 7×7×7 k-mesh): from 7 s (bands at 26 k-points) to 32 s (bands at 567 k-points) on 4 vCPUs, summing to 62 s.", "Our DFT code, r²SCAN single point with density of states (12 atoms, 175 k-points, 1,400-point k-mesh for the density of states): 9 s on 4 vCPUs (AMD EPYC 9R45).", "Our DFT code, r²SCAN+SOC single point with density of states (12 atoms, 175 k-points, 1,400-point k-mesh for the density of states): 15 s on 16 vCPUs (AMD EPYC).", "Together these used 14 vCPU-minutes."]}}